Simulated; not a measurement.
{"formula": "Cu2ZnGeSe4", "space_group": "I-42m", "property": "relaxed structure and ground state", "method": {"name": "AM05", "program": "VASP 6.6.1", "in_general": "The crystal is relaxed with density functional theory in VASP, a plane-wave PAW code, using AM05, a GGA functional, with spin. DFT starts from a learned potential's guess (PET-MAD or PET-OMat) where that lies near the starting structure, and from the starting structure too where the guess goes far. A few collinear magnetic orders are tried wherever a moment survives, and the relaxation keeps the starting symmetry unless such an order lowers it. All this is at 0 K, for perfectly ordered crystals, without zero-point energy, spin–orbit coupling, a Hubbard U or long-range dispersion forces. VASP gives the energies, forces and stresses, and our own optimiser moves the atoms and the cell, with the stress corrected for the finite cutoff."}, "structure": {"cell": {"a": 5.569, "c": 11.125}, "sites": [["Cu", "4d", 0, 0.5, 0.25], ["Zn", "2a", 0, 0, 0], ["Ge", "2b", 0, 0, 0.5], ["Se", "8i", 0.2463, 0.2463, 0.3695]], "relaxed_in": "AM05", "starting_structure": "a calculated one from the Materials Project", "before_relaxation": {"space_group": "I-42m", "cell": {"a": 5.653, "c": 11.291}, "sites": [["Cu", "4d", 0, 0.5, 0.25], ["Zn", "2a", 0, 0, 0], ["Ge", "2b", 0, 0, 0.5], ["Se", "8i", 0.2456, 0.2456, 0.3699]]}}, "values": {"volume_Å3_per_atom": 21.57, "density_g_per_cm3": 5.59, "formation_energy_eV_per_atom": -0.336, "band_gap_eV": 0.0, "magnetic_order": "none"}, "notes_on_the_results": {"notes": ["Relaxed Cu₂ZnGeSe₄: space group I-42m, 8 atoms in the primitive cell, 21.57 Å³ per atom, 5.59 g/cm³", "Neighbours: Cu has 4 Se at 2.38 Å [CuSe₄ tetrahedron]. Zn has 4 Se at 2.47 Å [ZnSe₄ tetrahedron]. Ge has 4 Se at 2.42 Å [GeSe₄ tetrahedron]. Se has 2 Cu at 2.38 Å, 1 Ge at 2.42 Å and 1 Zn at 2.47 Å. The shortest Cu–Zn distance is 3.94 Å, Cu–Ge 3.94 Å, Cu–Cu 3.94 Å and Zn–Ge 3.94 Å.", "Formation energy: −0.336 eV per atom, from fcc Cu (space group Fm-3m), hcp Zn (space group P6_3/mmc), Ge (space group Fd-3m) and trigonal Se (space group P3_121).", "Magnetism: no moments. No lower state came from starting with parallel spins.", "Band gap (AM05): none, or under 0.05 eV, as the valence and conduction bands touch or nearly do. The density of states at the Fermi level, averaged over about 0.1 eV, is under 0.02 per eV per atom."]}, "run_times": {"this_calculation": ["VASP, AM05 single point, 4 runs (8 atoms): from 30 s (32 k-points, spin-polarised, light settings) to 45 s (147 k-points, spin-polarised, light settings) on 16 vCPUs (AMD EPYC), summing to 2.5 min.", "The learned potential PET-OMat, finite-difference Hessian to precondition DFT's relaxation (8 atoms): 14 s on 4 vCPUs (AMD EPYC).", "VASP, AM05 relaxation (8 atoms, 147 k-points, 3 steps): 2.4 min on 16 vCPUs (AMD EPYC).", "VASP, AM05 single point with band energies (8 atoms, 245 k-points, bands at 278 k-points): 2.5 min on 16 vCPUs (AMD EPYC).", "Together these used 2.0 vCPU-hours."]}}